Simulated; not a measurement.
{"formula": "Ba2GdCl7", "space_group": "P2_1/c", "property": "phonon spectrum", "method": {"name": "harmonic phonons by finite displacements in r²SCAN+rVV10", "program": "The DFT code for the forces and phonopy 4.13 for the interpolation, with our own scripts for the force constants and sums", "known_error": "In our tests of r²SCAN on magnetic insulators, mostly with a U, the highest optical frequency at Γ, without any longitudinal shift, was typically 1% from the measured one and at worst 35% (17 crystals), and the entropy, which lacks the spins' part, up to 22% too low (4)."}, "notes": ["The force constants are from frozen waves at 8 distinct wavevectors, on a superlattice that is at least 13 Å across.", "The LO–TO splitting is from Born charges and ε∞ found by perturbation theory with PBEsol, on the crystal as relaxed in PBEsol, so the longitudinal modes and the highest frequency are less sure than the rest.", "The optical frequencies at Γ are without the shift of the longitudinal modes.", "The sums over the modes are given whether or not the crystal survives to each temperature, and leave out anharmonicity, thermal expansion and the spins' part.", "An instability between the calculated wavevectors could be missed, as could a weak one to a uniform strain.", "The Debye temperature is that of a Debye spectrum with the same mean frequency, and can lie far from the usual one, which rests on the sound waves.", "The dispersion's lines are in the reciprocal axes of the conventional cell, and run from Γ up to the wave that doubles the primitive cell. A point with * is interpolated, which is least sure for the lowest branches, and can make a real mode imaginary. At ζ = 0 the longitudinal modes have their shift for that direction. Only the lowest and the highest modes are listed, and … stands for the rest.", "Wavevectors q are in the reciprocal axes of the conventional cell.", "The remaining notes are on the crystal's structure and ground state.", "The gap of a halide in r²SCAN+rVV10 is typically 25 to 35% too narrow, by our tests.", "r²SCAN+rVV10 can choose the wrong magnetic order, or give one to a crystal that really has none."], "caution": "The crystal's structure or ground state is in some doubt; see the notes after the results.", "values": {"has_imaginary_modes": false, "highest_frequency_cm-1": 263, "optical_frequencies_at_gamma_cm-1": [34, 40, 42, 44, 46, 48, 52, 55, 55, 56, 58, 60, 62, 62, 62, 64, 68, 69, 69, 69, 71, 74, 75, 78, 78, 79, 82, 82, 85, 86, 88, 89, 90, 93, 94, 96, 97, 98, 101, 103, 104, 104, 106, 107, 111, 111, 112, 113, 116, 116, 117, 122, 124, 125, 126, 126, 132, 135, 136, 138, 138, 140, 140, 142, 147, 149, 150, 150, 153, 158, 160, 163, 164, 165, 166, 168, 171, 171, 173, 178, 182, 182, 183, 187, 190, 190, 190, 193, 199, 201, 203, 204, 204, 208, 208, 211, 214, 214, 215, 215, 215, 219, 219, 219, 222, 226, 227, 228, 229, 230, 236, 251, 256, 257, 260, 261, 262], "highest_longitudinal_frequency_at_gamma_cm-1": 263, "frequencies_at_zone_boundary_cm-1": {"q = (0, 1/2, 0)": [20, 20, 23, 23, 40, 40, 44, 44, 53, 53, 55, 55, 57, 57, 59, 59, 60, 60, 65, 65, 66, 66, 69, 69, 74, 74, 80, 80, 82, 82, 83, 83, 85, 85, 90, 90, 95, 95, 97, 97, 101, 101, 102, 102, 105, 105, 109, 109, 112, 112, 117, 117, 118, 118, 123, 123, 126, 126, 130, 130, 136, 136, 137, 137, 141, 141, 144, 144, 150, 150, 156, 156, 159, 159, 164, 164, 167, 167, 170, 170, 173, 173, 178, 178, 186, 186, 189, 189, 191, 191, 198, 198, 202, 202, 205, 205, 209, 209, 212, 212, 213, 213, 217, 217, 219, 219, 224, 224, 228, 228, 229, 229, 241, 241, 257, 257, 259, 259, 263, 263], "q = (1/2, 0, 0)": [22, 26, 28, 41, 44, 44, 46, 49, 50, 51, 53, 56, 56, 57, 57, 57, 60, 62, 62, 62, 65, 69, 70, 71, 72, 73, 74, 81, 83, 86, 86, 87, 88, 90, 93, 95, 99, 100, 100, 101, 103, 105, 106, 106, 110, 110, 110, 113, 116, 116, 117, 120, 124, 126, 127, 127, 132, 135, 139, 140, 141, 145, 146, 147, 148, 154, 157, 158, 160, 161, 163, 164, 164, 166, 167, 170, 173, 175, 175, 175, 180, 180, 180, 181, 184, 184, 189, 190, 191, 192, 194, 196, 196, 196, 199, 201, 202, 202, 203, 203, 208, 210, 211, 211, 215, 216, 216, 217, 219, 226, 227, 227, 230, 234, 244, 248, 254, 254, 257, 257], "q = (1/2, 1/2, 0)": [24, 24, 34, 34, 45, 45, 46, 46, 50, 50, 54, 54, 57, 57, 59, 59, 62, 62, 65, 65, 68, 68, 70, 70, 73, 73, 77, 77, 83, 83, 86, 86, 88, 88, 92, 92, 95, 95, 105, 105, 106, 106, 107, 107, 109, 109, 114, 114, 116, 116, 120, 120, 123, 123, 129, 129, 136, 136, 137, 137, 143, 143, 145, 145, 151, 151, 156, 156, 161, 161, 163, 163, 165, 165, 170, 170, 172, 172, 173, 173, 180, 180, 183, 183, 186, 186, 188, 188, 192, 192, 195, 195, 196, 196, 199, 199, 202, 202, 205, 205, 209, 209, 210, 210, 214, 214, 216, 216, 221, 221, 223, 223, 237, 237, 245, 245, 255, 255, 257, 257], "q = (1/2, 0, 1/2)": [25, 25, 32, 32, 48, 48, 51, 51, 53, 53, 54, 54, 56, 56, 60, 60, 62, 62, 66, 66, 70, 70, 71, 71, 75, 75, 76, 76, 80, 80, 86, 86, 90, 90, 94, 94, 99, 99, 101, 101, 102, 102, 106, 106, 108, 108, 110, 110, 116, 116, 120, 120, 121, 121, 128, 128, 136, 136, 138, 138, 140, 140, 149, 149, 154, 154, 154, 154, 158, 158, 165, 165, 168, 168, 170, 170, 172, 172, 175, 175, 180, 180, 181, 181, 183, 183, 188, 188, 192, 192, 193, 193, 196, 196, 199, 199, 200, 200, 204, 204, 207, 207, 211, 211, 215, 215, 217, 217, 221, 221, 234, 234, 237, 237, 242, 242, 256, 256, 256, 256], "q = (1/2, 1/2, 1/2)": [26, 26, 31, 31, 47, 47, 48, 48, 55, 55, 56, 56, 59, 59, 60, 60, 63, 63, 67, 67, 67, 67, 69, 69, 73, 73, 75, 75, 79, 79, 86, 86, 92, 92, 94, 94, 100, 100, 101, 101, 103, 103, 106, 106, 107, 107, 110, 110, 118, 118, 119, 119, 120, 120, 127, 127, 135, 135, 139, 139, 141, 141, 147, 147, 154, 154, 154, 154, 160, 160, 165, 165, 168, 168, 170, 170, 172, 172, 174, 174, 180, 180, 182, 182, 185, 185, 186, 186, 191, 191, 193, 193, 196, 196, 199, 199, 200, 200, 205, 205, 209, 209, 210, 210, 213, 213, 215, 215, 223, 223, 228, 228, 241, 241, 242, 242, 256, 256, 257, 257], "q = (0, 0, 1/2)": [31, 31, 32, 32, 43, 43, 47, 47, 48, 48, 52, 52, 53, 53, 58, 58, 62, 62, 66, 66, 70, 70, 73, 73, 76, 76, 80, 80, 83, 83, 84, 84, 87, 87, 90, 90, 96, 96, 97, 97, 99, 99, 102, 102, 104, 104, 107, 107, 110, 110, 115, 115, 118, 118, 122, 122, 124, 124, 127, 127, 133, 133, 140, 140, 142, 142, 147, 147, 150, 150, 152, 152, 156, 156, 164, 164, 169, 169, 172, 172, 176, 176, 178, 178, 181, 181, 186, 186, 198, 198, 201, 201, 201, 201, 206, 206, 208, 208, 211, 211, 214, 214, 218, 218, 219, 219, 222, 222, 224, 224, 229, 229, 245, 245, 257, 257, 260, 260, 262, 262], "q = (0, 1/2, 1/2)": [35, 35, 36, 36, 37, 37, 38, 38, 50, 50, 54, 54, 58, 58, 61, 61, 65, 65, 66, 66, 68, 68, 73, 73, 75, 75, 75, 75, 78, 78, 85, 85, 88, 88, 92, 92, 92, 92, 95, 95, 100, 100, 102, 102, 107, 107, 108, 108, 113, 113, 115, 115, 119, 119, 121, 121, 124, 124, 127, 127, 133, 133, 139, 139, 141, 141, 144, 144, 151, 151, 155, 155, 159, 159, 163, 163, 168, 168, 171, 171, 175, 175, 178, 178, 182, 182, 186, 186, 199, 199, 199, 199, 201, 201, 204, 204, 209, 209, 211, 211, 215, 215, 216, 216, 219, 219, 222, 222, 228, 228, 228, 228, 245, 245, 259, 259, 260, 260, 260, 260]}, "dispersion_cm-1": {"(ζ, 0, 0)": {"ζ = 0": [0, 0, 0, 34, 39, 41, 44, 46, 48, 52, 55, 56, 56, 58, 60, 62, 62, "…", 256, 257, 260, 261, 262], "ζ = 1/4*": [24, 24, 25, 35, 37, 39, 46, 48, 50, 51, 53, 54, 55, 56, 57, "…", 254, 255, 256, 257, 261], "ζ = 1/2": [22, 26, 28, 41, 44, 44, 46, 49, 50, 51, 53, 56, 56, 57, 57, 57, "…", 248, 253, 254, 257, 257]}, "(0, ζ, 0)": {"ζ = 0": [0, 0, 0, 34, 39, 41, 44, 46, 48, 52, 55, 55, 56, 58, 60, 62, 62, 62, "…", 257, 257, 261, 262, 262], "ζ = 1/4*": [10, 12, 21, 29, 33, 43, 44, 49, 51, 53, 53, 55, 56, 57, 59, 60, "…", 257, 257, 261, 262, 263], "ζ = 1/2": [20, 20, 23, 23, 40, 40, 44, 44, 53, 53, 55, 55, 57, 57, 59, 59, 60, 60, 65, 65, 66, 66, 69, 69, 74, 74, 80, 80, 82, 82, "…", 229, 229, 241, 241, 257, 257, 259, 259, 263, 263]}, "(0, 0, ζ)": {"ζ = 0": [0, 0, 0, 34, 39, 41, 44, 46, 48, 52, 55, 56, 57, 58, 60, 62, 62, "…", 256, 257, 260, 262, 263], "ζ = 1/4*": [16, 17, 30, 37, 42, 43, 44, 45, 45, 49, 49, 53, 56, 56, 60, "…", 257, 257, 261, 262, 263], "ζ = 1/2": [31, 31, 32, 32, 43, 43, 47, 47, 48, 48, 52, 52, 53, 53, 58, 58, 62, 62, 67, 67, 70, 70, 73, 73, 76, 76, 80, 80, 83, 83, "…", 229, 229, 245, 245, 257, 257, 260, 260, 262, 262]}}, "density_of_states": {"bin_width_cm-1": 20, "percent_of_modes": [0, 4, 9, 11, 9, 11, 8, 8, 10, 8, 12, 5, 5, 1]}, "mean_frequency_cm-1": 138, "mean_frequency_by_element_cm-1": {"Ba": 82, "Gd": 110, "Cl": 158}, "debye_temperature_of_the_mean_frequency_K": 266, "widest_gap_cm-1": 0, "zero_point_energy_meV_per_atom": 25.7, "vibrational_free_energy_meV_per_atom": {"50 K": 25, "100 K": 19, "200 K": -5, "298 K": -40, "600 K": -191, "1000 K": -451}, "vibrational_entropy_J_per_K_mol_atoms": {"50 K": 5.7, "100 K": 15.3, "200 K": 29.6, "298 K": 38.9, "600 K": 55.9, "1000 K": 68.6}, "isochoric_heat_capacity_J_per_K_mol_atoms": {"50 K": 9.6, "100 K": 17.8, "200 K": 22.7, "298 K": 23.9, "600 K": 24.7, "1000 K": 24.8}, "isochoric_specific_heat_at_298_K_J_per_g_K": 0.351, "mean_on_site_force_constant_N_per_m": {"Ba": 66, "Gd": 150, "Cl": 60}, "rms_displacement_along_one_axis_at_298_K_Å": {"Ba": 0.121, "Gd": 0.104, "Cl": 0.142}, "rms_displacement_along_one_axis_at_0_K_Å": {"Ba": 0.043, "Gd": 0.037, "Cl": 0.062}, "rms_displacement_by_axis_at_298_K_Å": {"Ba": {"a": 0.136, "b": 0.114, "c": 0.112}, "Gd": {"a": 0.11, "b": 0.101, "c": 0.103}, "Cl": {"a": 0.154, "b": 0.136, "c": 0.135}}}, "structure": {"cell": {"a": 6.763, "b": 15.57, "c": 10.53, "beta": 90.66}, "sites": [["Ba", "4e", 0.2361, 0.0616, 0.3248], ["Ba", "4e", 0.2369, 0.7209, 0.4486], ["Gd", "4e", 0.2825, 0.1266, 0.7839], ["Cl", "4e", 0.0087, 0.242, 0.305], ["Cl", "4e", 0.0104, 0.1044, 0.5843], ["Cl", "4e", 0.2077, 0.5433, 0.2873], ["Cl", "4e", 0.2171, 0.143, 0.0361], ["Cl", "4e", 0.3582, 0.57, 0.6221], ["Cl", "4e", 0.4954, 0.6036, 0.9297], ["Cl", "4e", 0.4963, 0.727, 0.2014]], "relaxed_in": "r²SCAN+rVV10", "starting_structure": "a measured one from the Crystallography Open Database"}, "ground_state": {"method": "r²SCAN+rVV10", "program": "dft", "energy_above_hull_meV_per_atom": 0, "magnetic_order": "ferromagnetic", "kind_of_order_is_decided_in_this_method": false}, "notes_on_the_results": {"notes": ["The zone's boundary is listed only where a wave doubles the cell. The softest mode there has 42% of its kinetic energy on Ba, 36% on Cl and 22% on Gd.", "The spectrum has no gap wider than 6 cm⁻¹.", "The forces are those of its calculated ferromagnetic order at 0 K.", "The remaining notes are on the crystal's structure and ground state.", "Learned potentials relaxed some other structures of this formula and put them higher, and DFT didn't calculate them, so one may still be lower.", "The magnetic order is undecided, since the lowest states are too close to rank with confidence."]}, "run_times": {"this_property": ["r²SCAN+rVV10 single point, 273 runs (spin-polarised): from 28 s (40 atoms, 16 k-points) to 3.6 min (80 atoms, 8 k-points) on 16 vCPUs, summing to 7.0 h.", "PBEsol single point, 2 runs (40 atoms, spin-polarised): 17 s (12 k-points) and 35 s (36 k-points) on 16 vCPUs (AMD EPYC).", "PBEsol relaxation (40 atoms, 12 k-points, spin-polarised, 5 steps): 21 s on 16 vCPUs (AMD EPYC).", "PBEsol single point with band energies, 2 runs (40 atoms, 36 k-points, spin-polarised): 39 s (bands at 25 k-points) and 69 s (bands at 36 k-points) on 16 vCPUs (AMD EPYC).", "PBEsol DFPT permittivity and Born charges with their ground state (40 atoms, 16 k-points, further k-points of its own for the field's response, spin-polarised): 2.8 min on 16 vCPUs (AMD EPYC).", "phonopy, phonon spectrum and thermal properties from given force constants (40 atoms): 9 s on 4 vCPUs (AMD EPYC).", "phonopy, phonon density of states from given force constants (40 atoms): 3 s on 4 vCPUs (AMD EPYC).", "phonopy, phonon dispersion from given force constants (40 atoms): 2 s on 4 vCPUs (AMD EPYC).", "Together these used 114 vCPU-hours."]}}